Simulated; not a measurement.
{"fragment": "Ir(MeCp)(chd)", "formula": "IrC12H15", "abbreviations": {"MeCp": "methylcyclopentadienyl, C6H7", "chd": "1,3-cyclohexadiene, C6H8"}, "face": "Ir(100)", "about": "Part of a network of reactions for the thermal atomic layer deposition of Ir on itself. The slab was cut from the crystal at rev-vdW-DF2's lattice (a = 3.859 Å), and is 7.7 Å thick, with its lowest 60% of atoms held. In rev-vdW-DF2 its surface energy is 22% above that of the lowest face that was tried, (111). In rev-vdW-DF2's tests of this slab with Cl, CO and an adatom, a finer k-mesh than the energies' moved an energy of adsorption by up to 0.009 eV (0.5%), a wider cell (where the site was the same) by 0.02 eV (0.9%), and more held layers by 0.06 eV (3.3%), where the percentages are of those energies' mean size. This face is as it was cut. A real clean Ir(100) takes on a denser, nearly hexagonal top layer, which many adsorbates undo, and which wasn't calculated.", "method": "Plane-wave PAW DFT. rev-vdW-DF2 made the structures and vibrations, from starts that learned potentials proposed, and r²SCAN+rVV10, optB88-vdW and RPBE are single points on those structures. optB88-vdW is close kin to rev-vdW-DF2, so their agreement shows little, and RPBE has no dispersion, so it binds large fragments too weakly. A star marks what is adsorbed. Each fragment is alone in its cell on a clean face, where a film that grows is crowded and rough. Energies are electronic, with no zero-point energy unless they say so. The slab is Ir125, with its lowest 75 atoms held, in a cell of 1.86 nm² by 30 Å, with a dipole correction. Its k-mesh is 2×2 shifted for structures and 3×3 shifted for energies, which are extrapolated from a Gaussian smearing of 0.2 eV. Each energy had a search for lower electronic states. rev-vdW-DF2's also tested for a magnet, and the other methods have spin only where it found one. Free molecules and solids were relaxed in rev-vdW-DF2 too, in cells and meshes of their own, and each method has one cutoff for them and the slab. Atoms count as bonded within 1.22 times the sum of their covalent radii plus 0.1 Å, and hollows of different stacking aren't told apart. Wavenumbers are with the slab held still, so by the reduced mass the stretch of a bond to one of its atoms is too low, by up to about half where that atom is much the lighter.", "search": "The learned potential PET-MAD relaxed 112 starts, which were made by bringing the free molecule down onto the face, so a form that lies behind a barrier isn't among them. It then tried 96 changes to the lowest. Another learned potential relaxed 144 more starts. DFT relaxed 4 of the proposed structures.", "known_errors": ["Against 9 binding energies of H, O and small molecules on Ru, Rh and Ir, derived from measurements, the mean absolute error was 0.33 eV (29% of the mean size) in rev-vdW-DF2, 0.49 (43%) in r²SCAN+rVV10, 0.33 (29%) in optB88-vdW and 0.29 (25%) in RPBE. In rev-vdW-DF2, all of them were too strong. RPBE's error is mostly that of NH₃ and two alkanes, which it binds too weakly or not at all. In rev-vdW-DF2, 7 differences between them of over 0.2 eV (0.61 on average) were 25% off, and 100% had the right sign. So rev-vdW-DF2 missed our pass mark (0.2 eV and 25%, with differences under 50% off and 85% right in sign). Trends between faces are barely tested. No measured case had a halogen, a precursor or a large ligand, or was on Mo or a compound.", "In all 26 whole reactions that were checked against tabulated enthalpies (of metal halides, carbonyls and RuO₄), all four methods put the way from the gaseous precursor to the film too far uphill, by a mean 1.6 to 1.9 eV a molecule (47% to 57% of the mean size). Their spread doesn't show this error, and how it's shared among the steps is unknown.", "A random 75 early fragments were searched again, about three times as hard and from another seed. In rev-vdW-DF2 that found a state over 0.1 eV lower (3% of a mean formation energy) in 6 of them, by at most 0.8 eV. The larger ones among them had had about 50 to 65 starts on PET-MAD, where later ones have 112."], "first_starts_that_became_something_else_on_PET-MAD": {"Ir(cyclo[CCHCH2CH2CHCH])(MeCp)* + H*": 2}, "adsorption_energy_eV": {"reaction": "Ir(MeCp)(chd)(g) → Ir(MeCp)(chd)*", "rev-vdW-DF2": -4.62, "r²SCAN+rVV10": -5.21, "optB88-vdW": -4.53, "RPBE": -1.92, "range": "3.29 eV, 81% of their mean size (0.68 eV without RPBE)", "signs": "agree"}, "formation_energy_eV": {"reaction": "Ir(solid) + 12 CH4(g) → Ir(MeCp)(chd)* + 16.5 H2(g)", "rev-vdW-DF2": 8.96, "r²SCAN+rVV10": 9.98, "optB88-vdW": 9.06, "RPBE": 13.1, "range": "4.14 eV, 40% of their mean size (1.02 eV without RPBE)", "signs": "agree"}, "desorption": {"about": "Whole, by detailed balance with an ideal gas, assuming that every collision sticks with no barrier, on 15 sites a nm². It may react sooner. The adsorbate's atoms vibrate harmonically on a rigid slab, with imaginary modes and those under 50 cm⁻¹ raised to that, which understates the entropy of what is loosely bound.", "°C": [200, 300, 400], "rev-vdW-DF2_zero_point_change_on_adsorbing_eV": -0.03, "free_energy_of_adsorption_at_10_Pa_eV": {"rev-vdW-DF2": [-3.08, -2.76, -2.44], "r²SCAN+rVV10": [-3.68, -3.36, -3.04], "optB88-vdW": [-2.99, -2.67, -2.35], "RPBE": [-0.39, -0.07, 0.25]}, "log10_rate_constant_per_s": {"rev-vdW-DF2": [-29.2, -20.7, -14.7], "r²SCAN+rVV10": [-35.6, -26.0, -19.2], "optB88-vdW": [-28.2, -19.9, -14.1], "RPBE": [-0.5, 3.0, 5.4], "range": [35.1, 29.0, 24.6], "range_without_RPBE": [7.4, 6.1, 5.1]}}, "in_rev-vdW-DF2": {"bonded": "Ir to 4 Ir; C to 1 Ir (×4)", "bonds_to_the_slab_Å": {"Ir1–Ir(s)": [2.65, 2.65, 2.73, 2.73], "C6–Ir(s)": [2.12], "C7–Ir(s)": [2.1], "C9–Ir(s)": [2.23], "C13–Ir(s)": [2.22]}, "own_bonds_Å": {"C2–C6": 1.51, "C6–C7": 1.51, "C7–C9": 1.5, "Ir1–C11": 2.09, "C9–C11": 1.5, "C6–C13": 1.51, "C11–C13": 1.5, "Ir1–C15": 2.19, "Ir1–C17": 2.19, "C15–C17": 1.43, "Ir1–C19": 2.24, "C17–C19": 1.43, "C19–C21": 1.51, "C21–C24": 1.54, "Ir1–C27": 2.24, "C15–C27": 1.43, "C24–C27": 1.51}, "bader_charge_e": 0.13, "bader_charges_e": {"Ir1": 0.33, "C2": 0.03, "C6": -0.08, "C7": -0.11, "C9": -0.09, "C11": -0.07, "C13": -0.1, "C15": -0.09, "C17": -0.09, "C19": -0.07, "C21": 0.06, "C24": 0.06, "C27": -0.07}, "work_function_eV": {"clean": 5.81, "with_it": 4.61}, "d_band_centre_of_the_bonded_atoms_when_clean_eV": -2.03, "largest_move_of_a_slab_atom_Å": 0.21, "wavenumbers_cm-1": "52 73 77 95 108 112 145 166 196 222 244 254 259 286 304 325 360 402 427 501 536 544 581 596 634 688 735 783 801 804 823 848 861 875 896 899 918 921 934 943 975 980 988 998 1001 1018 1026 1047 1073 1099 1120 1153 1155 1179 1188 1215 1233 1240 1279 1295 1314 1343 1382 1403 1414 1418 1418 1446 1455 2887 2921 2933 2952 2960 2965 2974 2982 3005 3016 3028 3036 3041 3049 3052", "poses_and_their_eV_above_it_on_the_structures_mesh": [["Ir to 4 Ir; C to 1 Ir (×4)", 0.0], ["C to 1 Ir (×4)", 3.13], ["C to 1 Ir (×3)", 3.13], ["C to 1 Ir (×5)", 3.13]], "structure_Å": "Ir1 0.00 0.00 1.93; C2 1.42 -5.09 2.97; H3 1.14 -4.85 4.02; H4 2.52 -5.08 2.89; H5 1.08 -6.12 2.76; C6 0.78 -4.10 2.03; C7 -0.74 -4.08 1.99; H8 -1.25 -4.85 2.59; C9 -1.17 -2.66 2.16; H10 -2.14 -2.50 2.65; C11 0.02 -1.93 2.72; H12 0.02 -1.94 3.82; C13 1.20 -2.66 2.15; H14 2.17 -2.50 2.63; C15 -0.74 1.70 3.10; H16 -1.31 2.48 2.58; C17 0.69 1.71 3.11; H18 1.26 2.50 2.60; C19 1.30 0.55 3.67; H20 2.37 0.42 3.50; C21 0.74 0.01 4.98; H22 1.15 -0.99 5.18; H23 1.12 0.66 5.79; C24 -0.80 0.00 4.96; H25 -1.19 -1.02 5.14; H26 -1.21 0.62 5.77; C27 -1.34 0.53 3.65; H28 -2.41 0.38 3.46; Ir(s) -1.38 -1.60 0.20; Ir(s) -1.39 1.17 0.00; Ir(s) 1.38 -1.60 0.20; Ir(s) 1.39 1.17 0.01; Ir(s) 1.36 -4.33 0.01; Ir(s) -1.36 -4.33 0.00"}, "notes_on_the_results": {"doubts": ["It has a ring that lies on the slab, and holds its Ir by only one carbon, so it's well on the way to splitting."]}, "run_times": ["a search for a fragment's poses with the learned potential PET-MAD (153 atoms): 2,075 s on 16 vCPUs (Intel Xeon).", "relaxations with a learned potential, and not DFT (153 atoms): 40 s on one shared H100.", "rev-vdW-DF2 relaxation of a slab, 5 runs (125 to 153 atoms): 186 to 6,290 s each on 16 vCPUs (Intel Xeon).", "a run of the DFT code that needed more memory, 2 runs (125 to 153 atoms): 231 to 466 s each on 16 vCPUs (AMD EPYC, Intel Xeon).", "rev-vdW-DF2 single point on a slab, with a search for lower electronic states, 2 runs (125 to 153 atoms): 580 to 959 s each on 32 vCPUs (AMD EPYC).", "r²SCAN+rVV10 single point on a slab, with a search for lower electronic states, 2 runs (125 to 153 atoms): 639 to 1,051 s each on 16 vCPUs (AMD EPYC, Intel Xeon).", "optB88-vdW single point on a slab, with a search for lower electronic states, 2 runs (125 to 153 atoms): 213 to 343 s each on 16 vCPUs (AMD EPYC).", "RPBE single point on a slab, with a search for lower electronic states, 2 runs (125 to 153 atoms): 152 to 277 s each on 16 vCPUs (AMD EPYC).", "rev-vdW-DF2 single point on a slab, with a search for lower electronic states (125 atoms): 294 s on 16 vCPUs (Intel Xeon).", "rev-vdW-DF2 force constants of an adsorbate by finite differences in the DFT code, 5 runs (153 atoms): 1,450 to 5,163 s each on 16 vCPUs (AMD EPYC, Intel Xeon)."]}